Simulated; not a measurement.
{"series": "A radical breaks one of a surface atom's bonds (the etchant: Br; the surface: Si(100)-(2×1), with one F on each dimer atom; the site: 1; the atom's end groups at first: F; the atom that the radical attacks: the reacting one; the kind of bond: one to the solid; the earlier steps' gas: F₂)", "what_changes": "the number of earlier steps on that atom", "about": "These values are gathered from the members' own records, and the series may have further members that aren't given here. A pair of members is compared in the methods that have both. The methods disagree on it if two put it in opposite orders, each by more than any stated margin, and it's otherwise too close to tell if one is within that margin. Signs are counted likewise. A percentage is null where the mean size is within the margin. Agreement between methods doesn't show that they're right.", "quantities": [{"quantity": "the largest rise on the whole way from the reactants to the products, any desorption included, in eV", "methods_and_checks": ["Plane-wave PAW DFT on slabs in the DFT code, with no zero-point terms. A learned potential proposed the structures, r²SCAN+rVV10 converged them, and any other method is a single point on those. For five abstractions of H from silanes and germane by H or Br atoms in the gas, whose measured activation energies are 0.03 to 0.22 eV, r²SCAN+rVV10 and HSE06-D3(BJ) gave no barrier, and CCSD(T) on r²SCAN+rVV10's paths was 67% too low, so all missed our mark. The highest step of one atom's removal didn't predict the measured activation energies of eight whole etches of Si and SiO₂, and missed our mark. Three of those, all by halogens or their atoms, had a stage for which no path to a stable product was found, and the other five were off by 0.8 eV on average (about 80%). RPBE has no dispersion term, so can put a state that dispersion binds, as it does a large adsorbed molecule, far too high. The methods' agreement is therefore also counted without it. A value “on a cluster” is a hybrid's on the slab, corrected to the named method on a cluster that is cut from it, and so isn't independent of that hybrid's."], "members": [{"member": "0, (*Si)₂(*SiF)SiF, bond to *SiF (a dimer bond)", "note": "No saddle was found. Its own record lists a doubt. A search for the etchant's first reaction there has a record of its own. Its path was found by leading the etchant in along one line, and a free one may react elsewhere first.", "r²SCAN+rVV10": 0.0}, {"member": "1, (*Si)₂SiF₂, bond to *Si (a back bond)", "note": "No saddle was found. Its own record lists a doubt. Its path was found by leading the etchant in along one line, and a free one may react elsewhere first.", "r²SCAN+rVV10": 0.0}, {"member": "2, (*Si)SiF₃, bond to *Si (a back bond)", "note": "Its own record lists a doubt. Earlier steps left its group in a pit, and the value includes the relief of any strain there. Its path was found by leading the etchant in along one line, and a free one may react elsewhere first.", "r²SCAN+rVV10": 0.5, "HSE06-D3(BJ)": 0.57, "rev-vdW-DF2": 0.39, "RPBE": 0.41}]}, {"quantity": "the reaction energy, in eV", "methods_and_checks": ["Plane-wave PAW DFT on slabs in the DFT code, with no zero-point terms. A learned potential proposed the structures, r²SCAN+rVV10 converged them, and any other method is a single point on those. For five abstractions of H from silanes and germane by H or Br atoms in the gas, whose measured activation energies are 0.03 to 0.22 eV, r²SCAN+rVV10 and HSE06-D3(BJ) gave no barrier, and CCSD(T) on r²SCAN+rVV10's paths was 67% too low, so all missed our mark. The highest step of one atom's removal didn't predict the measured activation energies of eight whole etches of Si and SiO₂, and missed our mark. Three of those, all by halogens or their atoms, had a stage for which no path to a stable product was found, and the other five were off by 0.8 eV on average (about 80%). RPBE has no dispersion term, so can put a state that dispersion binds, as it does a large adsorbed molecule, far too high. The methods' agreement is therefore also counted without it. A value “on a cluster” is a hybrid's on the slab, corrected to the named method on a cluster that is cut from it, and so isn't independent of that hybrid's."], "members": [{"member": "0, (*Si)₂(*SiF)SiF, bond to *SiF (a dimer bond)", "note": "Its own record lists a doubt. A search for the etchant's first reaction there has a record of its own.", "r²SCAN+rVV10": -1.76, "HSE06-D3(BJ)": -1.7, "rev-vdW-DF2": -1.67, "RPBE": -1.1, "ωB97M-V on a cluster": -1.56}, {"member": "1, (*Si)₂SiF₂, bond to *Si (a back bond)", "note": "Its own record lists a doubt. It's to the lowest product found. The path's own is -1.49 eV in r²SCAN+rVV10.", "r²SCAN+rVV10": -1.54, "CCSD(T) on a cluster": -1.33, "HSE06-D3(BJ)": -1.46, "rev-vdW-DF2": -1.45, "RPBE": -0.98, "ωB97M-V on a cluster": -1.35}, {"member": "2, (*Si)SiF₃, bond to *Si (a back bond)", "note": "Its own record lists a doubt. Earlier steps left its group in a pit, and the value includes the relief of any strain there.", "r²SCAN+rVV10": -1.69, "CCSD(T) on a cluster": -1.7, "HSE06-D3(BJ)": -1.69, "rev-vdW-DF2": -1.75, "RPBE": -2.49, "ωB97M-V on a cluster": -1.61}], "agreement": {"margin": 0.03, "all methods but RPBE and ωB97M-V on a cluster and CCSD(T) on a cluster": {"on_each_member's_sign": {"agree": 3, "disagree": 0}, "on_each_pair's_order": {"agree": 2, "disagree": 1}}, "all methods": {"on_each_member's_sign": {"agree": 3, "disagree": 0}, "on_each_pair's_order": {"agree": 2, "disagree": 1}}, "HSE06-D3(BJ) against r²SCAN+rVV10": {"on_each_member's_sign": {"agree": 3, "disagree": 0}, "on_each_pair's_order": {"agree": 2, "disagree": 0, "too_close_to_tell": 1}, "mean_difference": 0.0467, "mean_absolute_difference_as_percent_of_the_mean_size": 2.8, "mean_absolute_difference_in_changes_between_members_as_percent_of_their_mean_size": 36.4}, "rev-vdW-DF2 against r²SCAN+rVV10": {"on_each_member's_sign": {"agree": 3, "disagree": 0}, "on_each_pair's_order": {"agree": 2, "disagree": 1}, "mean_difference": 0.04, "mean_absolute_difference_as_percent_of_the_mean_size": 4.8, "mean_absolute_difference_in_changes_between_members_as_percent_of_their_mean_size": 68.2}, "RPBE against r²SCAN+rVV10": {"on_each_member's_sign": {"agree": 3, "disagree": 0}, "on_each_pair's_order": {"agree": 2, "disagree": 1}, "mean_difference": 0.14, "mean_absolute_difference_as_percent_of_the_mean_size": 40.5, "mean_absolute_difference_in_changes_between_members_as_percent_of_their_mean_size": 663.6}, "ωB97M-V on a cluster against r²SCAN+rVV10": {"on_each_member's_sign": {"agree": 3, "disagree": 0}, "on_each_pair's_order": {"agree": 2, "disagree": 1}, "mean_difference": 0.157, "mean_absolute_difference_as_percent_of_the_mean_size": 9.4, "mean_absolute_difference_in_changes_between_members_as_percent_of_their_mean_size": 54.5}, "CCSD(T) on a cluster against r²SCAN+rVV10": {"on_each_member's_sign": {"agree": 2, "disagree": 0}, "on_each_pair's_order": {"agree": 1, "disagree": 0}, "mean_difference": 0.1, "mean_absolute_difference_as_percent_of_the_mean_size": 6.8, "mean_absolute_difference_in_changes_between_members_as_percent_of_their_mean_size": 146.7}}}]}